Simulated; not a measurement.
{"formula": "Cs2Bi2ZnSe5", "space_group": "Pnma", "property": "relaxed structure and formation energy", "method": {"name": "r²SCAN+rVV10", "program": "dft"}, "notes": ["A learned potential took the relaxation's first steps, and DFT finished it. No distortion of lower symmetry was looked for, except any that an order of spins or orbitals brings, so the crystal may be unstable against one.", "The values with spin–orbit coupling rest on a further run, with no atom moved. All the others leave it out. In our tests on four compounds of Pb, formation energies lay 0.12 eV per atom below measured enthalpies on average without the coupling, and 0.03 below with it.", "The hull is built from a list of measured and predicted phases of these elements, in the same method. Most of those were relaxed by a learned potential and then loosely by DFT, which in a few left the potential's cell as it was.", "Without spin–orbit coupling, which lowers free atoms of Tl, Pb, Bi and Po, the cohesive energy is too high.", "A label such as Cs1 counts that element's sites, in the structure's order.", "The formation energy is relative to bcc Cs, rhombohedral Bi, hcp Zn and trigonal Se.", "Our list of phases has no other structure of this formula, so none was compared.", "Without spin–orbit coupling, the gap in r²SCAN+rVV10 of a compound of Pb, Bi or Po can be far wider than the real one, as it is in PbTe and Bi₂Te₃.", "With spin–orbit coupling a gap in r²SCAN+rVV10 is usually too narrow, so it needn't be nearer the real one than the gap without."], "caution": "Some of these results are doubtful; see the notes after them.", "structure": {"cell": {"a": 16.406, "b": 4.238, "c": 18.749}, "sites": [["Cs", "4c", 0.0049, 0.25, 0.1233], ["Cs", "4c", 0.46, 0.25, 0.8821], ["Bi", "4c", 0.253, 0.25, 0.5174], ["Bi", "4c", 0.2922, 0.25, 0.1985], ["Zn", "4c", 0.2034, 0.25, 0.8562], ["Se", "4c", 0.1041, 0.25, 0.7564], ["Se", "4c", 0.1362, 0.25, 0.9732], ["Se", "4c", 0.2134, 0.25, 0.3453], ["Se", "4c", 0.3214, 0.25, 0.6524], ["Se", "4c", 0.3674, 0.25, 0.0601]], "relaxed_in": "r²SCAN+rVV10", "before_relaxation": {"source": "a measured one from the Crystallography Open Database", "space_group": "Pnma", "cell": {"a": 16.374, "b": 4.238, "c": 18.78}, "sites": [["Cs", "4c", 0.0056, 0.25, 0.123], ["Cs", "4c", 0.46, 0.25, 0.8824], ["Bi", "4c", 0.2529, 0.25, 0.518], ["Bi", "4c", 0.2939, 0.25, 0.1978], ["Zn", "4c", 0.2051, 0.25, 0.8557], ["Se", "4c", 0.1035, 0.25, 0.7562], ["Se", "4c", 0.1367, 0.25, 0.973], ["Se", "4c", 0.2122, 0.25, 0.3436], ["Se", "4c", 0.3208, 0.25, 0.6515], ["Se", "4c", 0.3685, 0.25, 0.0605]]}}, "values": {"formation_energy_eV_per_atom": -0.922, "energy_above_hull_meV_per_atom": 0, "cohesive_energy_eV_per_atom": 3.11, "band_gap_eV": 1.71, "gap_is_direct": false, "least_direct_gap_eV": 1.79, "density_g_per_cm3": 5.83, "volume_Å3_per_atom": 32.59, "magnetic_order": "none", "formation_energy_with_spin_orbit_eV_per_atom": -0.862, "band_gap_with_spin_orbit_eV": 1.13, "least_direct_gap_with_spin_orbit_eV": 1.19, "dimensions_of_bonding": 3, "is_polar": false, "nearest_neighbours_Å": {"Zn–Se": 2.46, "Bi–Se": 2.77, "Cs–Se": 3.51}, "neighbours": {"Cs1": "7 Se at 3.54 to 3.62 Å", "Cs2": "6 Se at 3.51 to 3.70 Å", "Bi1": "6 Se at 2.77 to 3.29 Å [BiSe₆ octahedron, uneven bonds, angles 81 to 98°]", "Bi2": "6 Se at 2.87 to 3.04 Å [BiSe₆ octahedron, angles 85 to 95°]", "Zn": "4 Se (1 at 2.46, 1 at 2.48 and 2 at 2.53 Å) [ZnSe₄ tetrahedron, angles 107 to 114°]", "Se1 and Se2": "1 Zn at 2.46 to 2.48 Å, 2 Bi at 2.91 to 2.93 Å and 3 Cs at 3.51 to 3.62 Å", "Se3": "2 Zn at 2.53 Å (114° apart), 2 Bi at 3.04 and 3.29 Å and 2 Cs at 3.61 Å", "Se4": "3 Bi (1 at 2.77 and 2 at 2.95 Å) and 2 Cs at 3.59 Å", "Se5": "3 Bi (1 at 2.87 and 2 at 3.01 Å) and 3 Cs (1 at 3.67 and 2 at 3.70 Å)"}, "shortest_distances_of_other_pairs_Å": {"Bi–Zn": 3.64}, "lowest_mixture_of_other_formulas": [{"formula": "Cs2Bi4Se7", "space_group": "P2_1/m", "share_of_atoms": 0.433, "formation_energy_eV_per_atom": -0.76, "structure_is_from": "the Materials Project"}, {"formula": "Cs2Zn3Se4", "space_group": "Ibam", "share_of_atoms": 0.3, "formation_energy_eV_per_atom": -1.108, "structure_is_by_analogy": true}, {"formula": "CsBiSe2", "space_group": "R-3m", "share_of_atoms": 0.267, "formation_energy_eV_per_atom": -0.924, "structure_is_by_analogy": true}], "energy_above_that_mixture_meV_per_atom": -14}, "measured": ["Measured at 153 K: a = 16.374 Å, b = 4.238 Å and c = 18.780 Å (Yao and Ibers, Acta Crystallographica E, 2004; COD 2204243). The relaxed volume is the same. In the measured cell, the relaxed fractional coordinates put every atom within 0.04 Å of its measured place.", "Measured: volume 32.58 Å³/atom (153 K, diffraction)."], "notes_on_the_results": {"notes": ["Through its 6 Se, each Bi shares edges with 4 Bi and 2 Zn, and a corner with 1 Bi (Bi–Se–Bi 143°). Through its 4 Se, Zn shares edges with 4 Bi, and corners with 2 Zn (Zn–Se–Zn 114°). That count leaves out Cs.", "The relaxed crystal is itself among the listed phases, and the Materials Project or the COD lists a sample in its space group.", "No moments survive from a start with parallel spins.", "The band gap is indirect, from a point near k = (0, 0.18, 0) to a point near k = (0.33, 0, 0). At their nearest, the two edges' k-points lie 0.30 Å⁻¹ apart. The least direct gap lies at Γ. Here k is in the reciprocal axes of the conventional cell.", "Its band edges weren't searched for again with spin–orbit coupling, so its gap with that may be too wide."], "on_the_method": {"known_error": "On compounds with a large volume per atom in our tests, it missed measured formation enthalpies by 0.06 eV per atom and volumes by 1.7% on average. Its competing phases and elements may have used any of our builds. Put on one zero, their energies agreed within 0.13 meV per atom in nine of ten, but about one magnetic run in fifty ended in another state."}}, "run_times": {"relaxation_and_ground_state": ["The learned potential PET-MAD, first guess at the structure, which DFT may not use (40 atoms): 19 s on 4 vCPUs (Intel Xeon).", "r²SCAN+rVV10 single point, 2 runs (40 atoms): 22 s (8 k-points, spin-polarised) and 28 s (32 k-points) on 16 vCPUs (AMD EPYC).", "r²SCAN+rVV10 single point (40 atoms, 6 k-points): 22 s on 4 vCPUs (Intel Xeon).", "r²SCAN+rVV10 relaxation (40 atoms, 8 k-points, 7 steps): 33 s on 16 vCPUs (AMD EPYC).", "r²SCAN+rVV10 single point with band energies, 2 runs (40 atoms, 8 k-points): 45 s (bands at 37 k-points) and 45 s (bands at 35 k-points) on 16 vCPUs (AMD EPYC).", "r²SCAN+rVV10+SOC single point with band energies (40 atoms, 6 k-points, bands at 14 k-points): 65 s on 16 vCPUs (AMD EPYC).", "Together these used 66 vCPU-minutes."]}}